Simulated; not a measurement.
{"formula": "La5Bi3", "space_group": "P6_3/mcm", "property": "a calculation that gave no result", "of": {"calculation": "a search for hops corrected by DFT", "settings": {"ion": "La", "by": "interstitial", "directions": 1}}, "method": {"name": "a search for hops corrected by DFT, for the crystal as relaxed in r²SCAN+rVV10", "program": "UPET 0.3.1, and the DFT code"}, "caution": "The crystal's structure or ground state is in some doubt; see the notes after the results.", "structure": {"cell": {"a": 9.688, "c": 6.7}, "sites": [["La", "4d", "1/3", "2/3", 0], ["La", "6g", 0.2522, 0, 0.25], ["Bi", "6g", 0.6156, 0, 0.25]], "relaxed_in": "r²SCAN+rVV10", "starting_structure": "a calculated one from the Materials Project"}, "ground_state": {"method": "r²SCAN+rVV10", "program": "dft", "energy_above_hull_meV_per_atom": 12, "magnetic_order": "ferromagnetic", "kind_of_order_is_decided_in_this_method": false}, "notes_on_the_results": {"notes": ["No barrier is given for interstitial La, since DFT didn't settle the saddle in 10 steps from the learned potential's structure. The search ran in the learned potential PET-OMat, in a supercell of 48 atoms that repeats every 11.8 Å, with the crystal's lattice held. The interstitial is neutral, since the crystal is a metal. As the potential relaxes it in this supercell, without DFT, the interstitial can rest in several forms. Form A is at (0.00, 0.00, 0.25), with 3 La at 2.92 Å and 3 Bi at 3.63 Å. Form B, which is 0.12 eV higher, is at (0.07, 0.07, 0.01), with 3 La at 2.92 to 2.98 Å, 1 more La at 3.42 Å and 3 Bi at 3.46 to 3.83 Å. In r²SCAN+rVV10, form A is the lowest, and form B is 0.18 eV higher. Energies are counted from the interstitial's lowest form, and the potential's values, in the same supercell, are in brackets. Those values, all of the potential's other figures below and the lengths of the hops come from structures that the potential relaxed and DFT didn't. The interstitial's hop calculated in r²SCAN+rVV10 is one from form A to form B, of 1.75 Å, with its saddle at 0.43 eV (0.16). DFT's steps broke off before they had settled the saddle at 0.43 eV, so that energy is only the last step's, and is no result. For the lowest interstitial, DFT's energy is that of a structure which the potential relaxed and DFT didn't. The potential's own energies, on structures that it relaxed and DFT didn't, give 0.16 eV in this supercell. Taken as they stand, DFT's give a path along c at 0.43 eV. That figure comes from a run that broke down, so it is no result. As the potential relaxes it, form B has equivalent places 0.7 Å apart, which the search counts as one. No saddle was sought for the step between them, so if the path needs that step, the barrier may be higher. In the supercell the potential has 0.16 eV for the saddle that limits its own easiest path, and on the same structures, with no atom moved, a second potential, MACE-MPA-0, has 0.19 eV.", "The remaining notes are on the crystal's structure and ground state.", "Learned potentials relaxed some other structures of this formula and put them higher, and DFT didn't calculate them, so one may still be lower.", "The magnetic order is undecided, since the lowest states are too close to rank with confidence. DFT often gives a metal weak moments that the real one lacks, so this one's may not be real."]}, "run_times": {"this_calculation": ["The learned potential PET-OMat, relaxations and nudged elastic bands for an interstitial's hops, then single points of the smaller cell in MACE-MPA-0 (49 atoms, at least 2 paths, minima and saddles relaxed again with 289 atoms): 85 s on 16 vCPUs (AMD EPYC).", "The learned potential PET-OMat, finite-difference Hessian to precondition DFT's steps, 3 runs (49 atoms): 19 to 24 s each on 4 vCPUs (Intel Xeon), summing to 63 s.", "r²SCAN+rVV10 single point, 16 runs (49 atoms, 32 k-points, spin-polarised): 4.4 to 51 min each on 16 vCPUs (AMD EPYC), summing to 5.4 h.", "Together these used 87 vCPU-hours."]}}